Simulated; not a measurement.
{"material": "GaN with La on 16.7% of the cation sites, as a (0001) film at -2% biaxial strain", "series": ["GaN with 8 X on cation sites, in a cell of 48 formula units, as a film at -2% strain: the element X changes", "Wurtzites with 8 La on cation sites, in a cell of 48 formula units, as a film at -2% strain: the host changes", "GaN with n La on cation sites, in a cell of 48 formula units, as a film at -2% strain: the number n changes", "GaN with 8 La on cation sites, in a cell of 48 formula units, as a film: the strain changes"], "method": "Plane-wave PAW DFT in our DFT code, with static nuclei, in a neutral periodic cell of 48 formula units, Ga40La8N48. Structures were searched with the learned potential PET-MAD, which also proposed the steps, and relaxed on r²SCAN+rVV10's forces at the k-point (¼, ¼, ¼). Values in r²SCAN, PBEsol and LDA are each relaxed again in that functional, on its own lattice, and HSE06's are single points on the r²SCAN+rVV10 structures. Energies, gaps and charges are taken on four k-points that include Γ, after a search for lower electronic states, which also tries spin in the main method, and in the others if the gap is narrow. A gap is between the last filled and the first empty level there, a defect's included. The smooth cutoff is centred at 570 eV, or 510 eV in HSE06. The film is a bulk cell with no surfaces, whose plane is held at this strain from the same composition's stress-free wurtzite phase (positive is tensile). Its height is free. The cations are in one fixed quasi-random arrangement. Coordinations are Hoppe's effective ones, with their weighted bond lengths. The layered structure is the wurtzite's own cell, relaxed with each column's mean buckling held at zero, so it needn't be a minimum. Two cells' levels are lined up by the mean electrostatic potential at their N atoms. There is no vibrational, surface or interface energy.", "known_errors": ["The checks against measurements give mean differences, for r²SCAN+rVV10 unless another method is named. Our marks were set beforehand. A value's is in brackets, and changes between compositions or stresses have to be within 50% of their size, with 80% going the right way.", "The lattice constant a, against AlScN and GaScN films: 0.8% off on 13 values (mark 1%); the changes are 31% off; 9 of 9 go the right way. This met our marks.", "The ratio c/a, against AlScN, AlBN, GaScN and ZnMgO films: 0.9% off on 20 values (mark 1.5%); the changes are 33% off; 12 of 12 go the right way. This met our marks.", "The HSE06 gap, against AlScN, AlBN, AlYN and ZnMgO films: 12% off on 13 values (mark 10%); the changes are 39% off; 7 of 8 go the right way. This missed our marks.", "The dopant's share past which rock salt is lower than wurtzite, against where it first appears in films: 33% off on 4 values (mark 25%). This missed our marks. It's 49% against 35 to 40% in AlScN, 37% against 58% in ZnMgO, and 19% against 30% in AlCrN.", "Other dopants weren't checked, nor the effects of vacancies or strain.", "VASP's r²SCAN+rVV10 differs by 1% on 7 energies (of 339 meV per formula unit on average).", "In undoped crystals, on 33 energies (of 350 meV per formula unit on average), the differences from the RPA are 3% for r²SCAN+rVV10, 5% for r²SCAN, 9% for PBEsol, 6% for LDA and 4% for HSE06.", "A doped cell's stress-free phases are searched twice, the second time harder. So a lower form may remain.", "Another quasi-random arrangement of the dopants changed 36 energies between phases by 5% on average, and 27 meV per formula unit at most."], "energy_over_the_wurtzite_phase_meV_per_formula_unit": {"layered hexagonal (held flat)": {"r²SCAN+rVV10": 472.6, "r²SCAN": 433.7, "PBEsol": 448.3, "LDA": 474.1, "HSE06": 458.5, "methods_agree_on_the_sign": "yes"}}, "lowest_of_these": {"r²SCAN+rVV10": "wurtzite", "r²SCAN": "wurtzite", "PBEsol": "wurtzite", "LDA": "wurtzite", "HSE06": "wurtzite"}, "changes": {"from": "GaN with La on 16.7% of the cation sites, as a (0001) film at 0% biaxial strain", "the layered hexagonal (held flat) phase's energy over the wurtzite phase's, in meV per formula unit": {"r²SCAN+rVV10": 24.0, "r²SCAN": -0.5, "PBEsol": 25.1, "LDA": 27.6, "HSE06": 14.2, "methods_agree_on_the_sign": "too close to tell"}, "the wurtzite phase's gap, in eV": {"r²SCAN+rVV10": 0.0, "r²SCAN": 0.01, "PBEsol": -0.01, "LDA": -0.01, "HSE06": 0.01, "methods_agree_on_the_sign": "too close to tell"}, "the wurtzite phase's last filled and first empty levels, in eV": {"HSE06": [0.08, 0.09]}}, "phases": {"wurtzite": {"search": "PET-MAD relaxed 17 starts, of which 17 kept this phase, and r²SCAN+rVV10 refined 1.", "r²SCAN+rVV10": {"a_A": 3.247, "c_A": 5.409, "c_over_a": 1.666, "mean_u": 0.3737, "least_and_most_buckling_of_a_column_A": [0.22, 0.84], "volume_per_cation_site_A3": 24.69, "by_element": {"Ga": {"coordination": 4.0, "bond_A": 1.949, "bader_charge_e": 1.63}, "La": {"coordination": 4.0, "bond_A": 2.329, "bader_charge_e": 1.84}, "N": {"coordination": 3.5, "bond_A": 1.961, "bader_charge_e": -1.67}}, "mean_stress_in_the_plane_GPa": -6.7}, "r²SCAN": {"a_A": 3.255, "c_A": 5.421}, "PBEsol": {"a_A": 3.25, "c_A": 5.41}, "LDA": {"a_A": 3.219, "c_A": 5.363}, "gap_eV": {"r²SCAN+rVV10": 1.66, "r²SCAN": 1.67, "PBEsol": 1.23, "LDA": 1.37, "HSE06": 2.54}}, "layered hexagonal (held flat)": {"r²SCAN+rVV10": {"a_A": 3.247, "c_A": 5.893, "c_over_a": 1.815, "mean_u": 0.5, "least_and_most_buckling_of_a_column_A": [0.0, 0.0], "volume_per_cation_site_A3": 26.9, "by_element": {"Ga": {"coordination": 3.3, "bond_A": 1.889, "bader_charge_e": 1.6}, "La": {"coordination": 3.7, "bond_A": 2.347, "bader_charge_e": 1.88}, "N": {"coordination": 2.8, "bond_A": 1.894, "bader_charge_e": -1.65}}, "mean_stress_in_the_plane_GPa": -6.3}, "r²SCAN": {"a_A": 3.255, "c_A": 6.183}, "PBEsol": {"a_A": 3.25, "c_A": 5.887}, "LDA": {"a_A": 3.219, "c_A": 5.805}, "gap_eV": {"r²SCAN+rVV10": 1.23, "r²SCAN": 1.19, "PBEsol": 0.89, "LDA": 0.97, "HSE06": 2.02}, "last_filled_and_first_empty_levels'_shifts_from_the_wurtzite_phase_eV": {"HSE06": [0.12, -0.39]}}}, "r²SCAN+rVV10_structure_of_the_wurtzite_phase": {"cell_A": [[9.74, 0.0, 0.0], [0.0, 11.247, 0.0], [0.0, 0.0, 10.819]], "fractional_positions": {"Ga": "0.0019 0.0002 0.9961; 0.1596 0.2467 0.9950; 0.9941 0.1614 0.2414; 0.1612 0.4070 0.2408; 0.9918 0.9993 0.4969; 0.1495 0.2512 0.4913; 0.9950 0.1665 0.7468; 0.1642 0.4067 0.7537; 0.0086 0.5043 0.9933; 0.1583 0.7547 0.0043; 0.0039 0.6767 0.2448; 0.1578 0.9284 0.2435; 0.9953 0.5018 0.5096; 0.1497 0.7596 0.5004; 0.9948 0.6687 0.7492; 0.1509 0.9218 0.7554; 0.3268 0.9990 0.9969; 0.4968 0.2516 0.0067; 0.3264 0.1775 0.2411; 0.5120 0.3992 0.2419; 0.5091 0.2449 0.4870; 0.3251 0.1573 0.7513; 0.3272 0.4892 0.0172; 0.4964 0.7510 0.9965; 0.4998 0.9304 0.2532; 0.5096 0.7541 0.5173; 0.5013 0.9210 0.7521; 0.8302 0.2546 0.9864; 0.6717 0.1597 0.2565; 0.6762 0.9938 0.4964; 0.8331 0.2476 0.5094; 0.6670 0.1575 0.7366; 0.8446 0.4208 0.7508; 0.6667 0.5034 0.0014; 0.8458 0.7503 0.9913; 0.8454 0.9195 0.2558; 0.6774 0.5000 0.5168; 0.8360 0.7473 0.5111; 0.6776 0.6744 0.7539; 0.8416 0.9149 0.7432", "La": "0.3328 0.0090 0.4988; 0.5185 0.3891 0.7617; 0.3278 0.6718 0.2450; 0.3312 0.4829 0.4818; 0.3225 0.6739 0.7564; 0.6698 0.0044 0.0043; 0.8477 0.4103 0.2601; 0.6698 0.6842 0.2586", "N": "0.9965 0.0046 0.1790; 0.1536 0.2457 0.1766; 0.9902 0.1621 0.4303; 0.1196 0.4044 0.4167; 0.9965 0.0073 0.6801; 0.1609 0.2436 0.6813; 0.9954 0.1650 0.9296; 0.1660 0.4105 0.9371; 0.0326 0.5213 0.1703; 0.1462 0.7736 0.1788; 0.9942 0.6624 0.4328; 0.1391 0.9134 0.4210; 0.0097 0.5021 0.6924; 0.1308 0.7697 0.6775; 0.0065 0.6654 0.9293; 0.1633 0.9176 0.9387; 0.3296 0.0095 0.1908; 0.5067 0.2336 0.1855; 0.3271 0.2085 0.4173; 0.5448 0.4030 0.4253; 0.3234 0.9913 0.7120; 0.4910 0.2029 0.6598; 0.3313 0.1685 0.9374; 0.4952 0.4187 0.9697; 0.3368 0.4644 0.1998; 0.4982 0.7866 0.1660; 0.3303 0.6926 0.4769; 0.5245 0.9044 0.4307; 0.3237 0.4793 0.6929; 0.5249 0.7633 0.6928; 0.3261 0.6585 0.9838; 0.4759 0.9071 0.9272; 0.6748 0.9968 0.2179; 0.8267 0.2239 0.1658; 0.6754 0.1605 0.4387; 0.8355 0.4139 0.4750; 0.6734 0.9944 0.6868; 0.8303 0.2515 0.6906; 0.6569 0.1981 0.9126; 0.8382 0.4227 0.9386; 0.6546 0.4959 0.1760; 0.8581 0.7670 0.1701; 0.6689 0.6629 0.4714; 0.8364 0.9080 0.4398; 0.6907 0.5140 0.6954; 0.8378 0.7521 0.6899; 0.6693 0.6707 0.9405; 0.8579 0.9073 0.9207"}}, "run_times": ["one phase's search with PET-MAD, and its r²SCAN+rVV10 relaxations in our DFT code (96 atoms): 172 s on 4 vCPUs (AMD EPYC).", "one phase's search with PET-MAD, and its r²SCAN+rVV10 relaxations in our DFT code (96 atoms): 126 s on 8 vCPUs (AMD EPYC).", "one phase's r²SCAN+rVV10 relaxations in our DFT code as a clamped film, with starts and steps from PET-MAD (96 atoms): 262 s on 8 vCPUs (AMD EPYC).", "one route's r²SCAN+rVV10 relaxations and elastic bands in our DFT code, with starts and steps from PET-MAD (96 atoms): 3,086 s on 8 vCPUs (Intel Xeon).", "r²SCAN+rVV10 single points in our DFT code, with a search for lower electronic states and Bader charges (96 atoms): 723 s on 8 vCPUs (Intel Xeon).", "the phases, bands and saddle relaxed again in r²SCAN, in our DFT code, with steps from PET-MAD (96 atoms): 1,522 s on 8 vCPUs (AMD EPYC).", "r²SCAN single points in our DFT code, with a search for lower electronic states (96 atoms): 138 s on 8 vCPUs (Intel Xeon).", "the phases, bands and saddle relaxed again in PBEsol, in our DFT code, with steps from PET-MAD (96 atoms): 1,177 s on 8 vCPUs (Intel Xeon).", "PBEsol single points in our DFT code, with a search for lower electronic states (96 atoms): 173 s on 8 vCPUs (Intel Xeon).", "the phases, bands and saddle relaxed again in LDA, in our DFT code, with steps from PET-MAD (96 atoms): 1,109 s on 8 vCPUs (Intel Xeon).", "LDA single points in our DFT code, with a search for lower electronic states (96 atoms): 119 s on 8 vCPUs (Intel Xeon).", "HSE06 single points in our DFT code, with a search for lower electronic states (96 atoms): 4,695 s on 16 vCPUs (Intel Xeon)."]}